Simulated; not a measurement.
{"formula": "Y4RuGa", "space_group": "C2/c", "property": "Mössbauer parameters", "of": {"nucleus": "99Ru"}, "method": {"name": "r²SCAN", "program": "dft", "known_error": "In our tests its isomer shifts missed 11 measured ones by 0.06 mm/s on average, of a range of 1.9."}, "notes": ["The parameters are for atoms at rest. Velocities are for the γ ray of 89.4 keV. The coupling is eQVzz, for the excited level's tabulated quadrupole moment Q of +231 mb (Stone, IAEA, INDC(NDS)-0833, 2021).", "The hyperfine field rests on the calculated magnetic order, leaves out its orbital and dipolar parts, which can be as large, and isn't given as a value. In our tests on two oxides, with parallel spins, it was 0.9 and 2.9 times the measured one.", "The isomer shift is against Ru metal, from the density at the nucleus by a straight line that is fitted to the measured shifts of 11 sites. Four of those are complex ions, which we calculated in salts of our own choice. We haven't compared this nucleus's calculated couplings with measured ones.", "The gradients are those of the magnetic state, whose order, uneven filling of the orbitals or slight distortion can give a site a gradient or an asymmetry that the structure's symmetry forbids."], "caution": "The crystal's structure or ground state is in some doubt; see the notes after the results.", "structure": {"cell": {"a": 8.944, "b": 13.291, "c": 6.269, "beta": 121.43}, "sites": [["Y", "8f", 0.1214, 0.1779, 0.0909], ["Y", "8f", 0.212, 0.4367, 0.2996], ["Ru", "4e", 0, 1.0005, 0.25], ["Ga", "4e", 0, 0.6325, 0.25]], "relaxed_in": "r²SCAN", "starting_structure": "a calculated one from the Alexandria database"}, "values": {"sites": {"Ru": {"isomer_shift_mm_per_s": 0.18, "quadrupole_coupling_mm_per_s": -1.04, "Vzz_1e21_V_per_m2": -13.5, "asymmetry": 0.66, "Vzz_axis": "at 63° to its shortest bond (to Y)", "contact_hyperfine_field_T": null}}}, "ground_state": {"method": "r²SCAN", "program": "dft", "energy_above_hull_meV_per_atom": 53, "magnetic_order": "ferromagnetic", "kind_of_order_is_decided_in_this_method": false}, "notes_on_the_results": {"notes": ["At Ru the calculation gives a contact hyperfine field of −1.8 T, counted as positive along the crystal's net spin moment.", "By Löwdin's projections, Ru's d orbitals hold 7.57 electrons, and dxy + dx²−y² − (dxz + dyz)/2 − dz² is +0.08, with z along the axis of Vzz. These counts move charge from anions to cations, so they compare only between sites with like neighbours, and to about 0.03 electron. A positive imbalance makes Vzz more positive, but uneven p orbitals, which aren't counted, often outweigh it.", "The remaining notes are on the crystal's structure and ground state.", "The magnetic order is undecided, since the lowest states are too close to rank with confidence. DFT often gives a metal weak moments that the real one lacks, so this one's may not be real."]}, "run_times": {"this_property": ["r²SCAN single point with electric field gradients, 2 runs (12 atoms, spin-polarised): 46 s (288 k-points) and 86 s (640 k-points) on 16 vCPUs (AMD EPYC).", "r²SCAN single point (12 atoms, 288 k-points, spin-polarised): 66 s on 16 vCPUs (AMD EPYC).", "Together these used 53 vCPU-minutes."]}}